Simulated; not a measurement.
{"material": "amorphous SiO₂/largely crystalline HfO₂ with an oxide layer of 75% Sc and 25% Zr", "family": "dipole layers between amorphous silica and largely crystalline hafnia", "design": {"dopant": "Sc", "codopant": "Zr", "share": 25}, "added_cations_1e14_per_cm2": {"Sc": 5.44, "Zr": 1.81}, "method": "Learned potentials made this structure. NEP89 quenched the two films, and PET-MAD relaxed them, and then, with every mass set to 25 u, melted the middle of the stack at 5000 K, held it at 3200 K for 4.5 ps, cooled it to 1400 K in 9 ps and then to 100 K, and relaxed it. r²SCAN at 500 eV (PAW, Γ point, dipole correction) then relaxed it for up to 12 steps, towards 0.12 eV/Å. Atoms tagged 0 stayed where the potentials put them, and those tagged 2 moved as one body. The undoped stacks' and crystalline oxides' values were calculated beforehand in the DFT code, with the same PAW files. A threshold shift is the vacuum step of a blank, which is the same stack with a layer of HfO₂, less this stack's.", "check_against_measurements": "This method missed its check: for six elements, differences between mean shifts were 0.32 V off, where 0.25 was allowed and predicting no change gives 0.44. That supports a large change's direction, and not its size. The other quantities are unchecked. Measured with Sc alone, in other stacks: −0.05 V for a whole film of its oxide, with fixed charge taken out (Adachi et al., ECS Transactions 11(4), 157, 2007). No measured shift was compared for Zr.", "limits": "There is no silicon channel, gate metal or fixed charge, and the layer was put at the interface by hand. The potentials have no explicit long-range electrostatics. PET-MAD's energies favour large dipoles more than r²SCAN's do, so it probably exaggerates differences between layers. The slab's free faces can set its gap. The melt's height is fixed by an assumed volume for each oxide, which the added thickness mostly repeats.", "note": "This is one small glass. Its step scatters from glass to glass by 0.6 to 1.2 V, depending on the layer, so only the mean of many is a prediction. A state's shares are as the DFT code divides it among the atoms, and another division would give other shares.", "zero_of_the_shifts": "The blank only adds HfO₂ to HfO₂, which should shift nothing, yet its vacuum step lies 0.26 ± 0.05 V from that of the stack with no layer, for an unknown cause. So the zero of these shifts is unsure by about that much, and those from the blank were mostly more negative than the measured ones. This layer's mean shift is negative from the blank and positive from the stack with no layer, so the calculation doesn't show which way it moves a threshold.", "threshold_shift_of_all_cells_V": {"mean": -0.124, "standard_error": 0.065, "cells": 127, "mean_from_the_stack_with_no_layer": 0.14}, "r2SCAN": {"vacuum_step_hafnia_less_silica_eV": -1.779, "slab_gap_eV": 3.969, "highest_filled_state_shares": {"Si": 0.02, "O": 0.95, "Hf": 0.02, "Sc": 0.02, "Zr": 0.0}, "lowest_empty_state_shares": {"Si": 0.01, "O": 0.31, "Hf": 0.1, "Sc": 0.25, "Zr": 0.32}, "threshold_shift_V": -0.526, "largest_force_left_eV_per_angstrom": 0.084, "dopants": {"Sc": {"effective_coordination_number": 5.03, "oxygen_bond_angstrom": 2.101, "share_of_its_oxygens_on_Si": 0.55, "share_of_its_oxygens_on_Hf": 0.55}, "Zr": {"effective_coordination_number": 5.36, "oxygen_bond_angstrom": 2.097, "share_of_its_oxygens_on_Si": 0.5, "share_of_its_oxygens_on_Hf": 0.4}}, "Si_O_Si_bridges": 36, "oxygens_on_one_Si": 24, "O_O_bonds": 0}, "structure_from_the_learned_potentials": {"cell_angstrom": [10.5, 10.5, 29.0], "elements": "Si O Si Si Si O O Si O O Si O O O O O Si O Si O O O O Si O Si Si O O O O Si O O O Si Si Si O O O Si Si Si Si O Si O O O O O O Si O O Si O O O O O O O O O Si O O Si O O Hf Hf O O O O Hf O Hf O O O O O O O Hf O O O O Hf Hf O O O Hf Hf O O Hf Hf O O O Hf O O O O O O O Hf Hf O Hf O O O O O O O O Hf O Hf O Hf Hf O O Hf O Hf O Hf O Hf Hf O Sc Sc Zr Sc O O Zr O O Sc O O O O Sc O O O O Sc O", "tags": "000101000001100001110101011000110100001110110110101011000011010011101011212221211122111211212222122122212211221122212211112211121211211221221111111111111111111111111", "positions_angstrom": [[4.517, 4.554, 6.267], [3.075, 4.313, 6.96], [4.161, 9.939, 6.284], [6.291, 4.952, 18.019], [8.043, 7.101, 6.35], [4.384, 0.743, 10.291], [4.951, 3.144, 5.611], [3.866, 0.668, 8.765], [1.1, 3.578, 8.627], [8.564, 9.489, 8.716], [5.426, 1.963, 6.628], [9.003, 0.424, 11.162], [2.665, 5.41, 18.512], [9.339, 2.092, 8.355], [1.422, 2.11, 6.52], [8.844, 5.83, 5.753], [1.598, 0.598, 7.101], [9.588, 3.352, 15.569], [5.355, 1.467, 11.382], [7.019, 9.256, 10.66], [9.036, 8.365, 6.412], [7.387, 6.82, 11.985], [6.899, 2.22, 7.193], [3.84, 10.14, 17.67], [2.257, 0.732, 8.579], [6.494, 5.73, 11.228], [8.593, 9.613, 10.322], [7.51, 6.721, 7.848], [4.508, 1.939, 7.982], [8.569, 0.456, 6.459], [7.216, 4.327, 11.199], [0.193, 8.243, 11.989], [5.689, 4.797, 7.374], [5.778, 0.279, 12.505], [2.621, 10.382, 6.065], [6.006, 6.187, 8.146], [9.541, 4.578, 6.469], [8.461, 1.982, 6.974], [8.319, 8.112, 15.491], [5.877, 6.08, 9.764], [9.71, 8.477, 10.76], [9.264, 9.726, 7.248], [5.045, 6.962, 13.291], [10.047, 4.698, 16.318], [1.624, 3.633, 7.074], [0.739, 9.704, 15.553], [1.27, 10.351, 14.143], [5.227, 0.574, 5.813], [9.459, 9.841, 17.29], [0.638, 4.596, 6.21], [9.42, 3.297, 10.51], [5.017, 7.252, 7.426], [6.149, 6.94, 14.47], [6.531, 9.289, 12.195], [9.304, 4.631, 8.102], [4.519, 5.859, 5.276], [5.155, 7.275, 5.799], [0.322, 10.137, 7.293], [9.555, 6.034, 15.6], [5.215, 8.351, 12.49], [6.736, 7.377, 5.415], [1.354, 7.043, 15.169], [4.384, 8.617, 5.378], [4.37, 9.854, 7.924], [1.653, 7.604, 11.749], [4.56, 2.532, 12.294], [7.986, 2.911, 11.261], [8.979, 3.137, 5.952], [0.388, 1.228, 14.185], [10.008, 3.449, 8.988], [2.195, 4.534, 13.04], [8.231, 2.423, 12.825], [3.706, 2.886, 22.204], [1.871, 7.052, 19.515], [8.949, 1.475, 21.718], [3.708, 1.514, 23.678], [1.958, 4.004, 21.901], [8.902, 1.827, 17.59], [0.207, 2.89, 22.199], [10.348, 0.256, 19.694], [7.509, 0.298, 16.933], [10.11, 7.077, 13.026], [5.454, 1.476, 21.718], [3.704, 6.774, 23.649], [6.651, 4.23, 16.554], [1.364, 7.47, 17.622], [0.093, 8.07, 20.089], [1.961, 9.261, 21.89], [5.541, 8.174, 19.089], [7.42, 5.139, 19.141], [7.206, 4.334, 23.722], [6.175, 1.645, 17.588], [3.703, 4.332, 23.724], [0.209, 8.144, 22.17], [5.454, 5.482, 23.288], [8.954, 4.001, 21.907], [6.98, 8.976, 17.776], [3.712, 9.57, 23.708], [8.959, 0.22, 23.296], [10.26, 8.002, 16.347], [5.454, 4.002, 21.912], [0.208, 4.334, 23.716], [7.209, 8.141, 22.174], [5.517, 1.748, 19.53], [0.205, 6.774, 23.642], [5.452, 6.729, 21.696], [3.566, 2.191, 19.889], [1.125, 4.097, 18.561], [5.463, 9.259, 21.893], [1.958, 6.734, 21.692], [3.908, 0.891, 16.566], [7.193, 2.717, 20.133], [7.203, 1.516, 23.679], [0.21, 9.572, 23.708], [0.208, 1.515, 23.669], [8.939, 1.845, 19.553], [3.71, 8.142, 22.171], [7.203, 6.774, 23.65], [9.056, 6.128, 19.582], [3.698, 7.892, 19.978], [4.332, 8.643, 17.192], [2.854, 10.444, 13.979], [8.95, 6.73, 21.692], [7.213, 9.571, 23.713], [9.202, 7.386, 18.089], [5.693, 6.499, 17.801], [2.402, 10.158, 18.41], [1.958, 5.482, 23.28], [5.145, 3.839, 18.478], [7.203, 2.888, 22.205], [0.292, 2.803, 20.061], [9.005, 9.202, 19.195], [8.956, 5.482, 23.282], [1.299, 2.155, 17.819], [7.384, 7.973, 20.053], [5.461, 0.22, 23.297], [1.962, 1.478, 21.716], [1.705, 6.38, 13.335], [8.958, 9.259, 21.89], [1.962, 0.22, 23.294], [3.615, 6.729, 13.972], [1.696, 1.12, 19.541], [8.239, 6.812, 13.896], [1.182, 4.652, 16.498], [3.995, 4.068, 13.447], [4.714, 0.496, 14.474], [7.686, 3.171, 14.788], [2.589, 6.122, 16.479], [4.902, 10.29, 18.984], [0.459, 5.508, 19.895], [4.79, 2.962, 16.59], [6.08, 10.014, 15.494], [0.385, 9.614, 12.903], [9.071, 0.497, 13.179], [5.166, 5.611, 12.307], [5.628, 2.396, 14.817], [3.778, 4.36, 15.581], [7.831, 9.224, 13.152], [6.292, 8.123, 16.117], [7.688, 0.265, 19.36], [9.705, 4.604, 17.932], [8.388, 1.029, 15.184], [6.758, 1.951, 10.694], [10.325, 1.23, 16.247], [7.778, 4.874, 13.955]]}, "structure_after_r2SCAN": {"cell_angstrom": [10.5, 10.5, 29.0], "elements": "Si O Si Si Si O O Si O O Si O O O O O Si O Si O O O O Si O Si Si O O O O Si O O O Si Si Si O O O Si Si Si Si O Si O O O O O O Si O O Si O O O O O O O O O Si O O Si O O Hf Hf O O O O Hf O Hf O O O O O O O Hf O O O O Hf Hf O O O Hf Hf O O Hf Hf O O O Hf O O O O O O O Hf Hf O Hf O O O O O O O O Hf O Hf O Hf Hf O O Hf O Hf O Hf O Hf Hf O Sc Sc Zr Sc O O Zr O O Sc O O O O Sc O O O O Sc O", "tags": "000101000001100001110101011000110100001110110110101011000011010011101011212221211122111211212222122122212211221122212211112211121211211221221111111111111111111111111", "positions_angstrom": [[4.517, 4.554, 6.267], [3.075, 4.313, 6.96], [4.161, 9.939, 6.284], [6.431, 4.926, 17.89], [8.043, 7.101, 6.35], [4.4, 0.716, 10.281], [4.951, 3.144, 5.611], [3.866, 0.668, 8.765], [1.1, 3.578, 8.627], [8.564, 9.489, 8.716], [5.426, 1.963, 6.628], [9.056, 0.45, 11.086], [2.818, 5.38, 18.322], [9.339, 2.092, 8.355], [1.422, 2.11, 6.52], [8.844, 5.83, 5.753], [1.598, 0.598, 7.101], [9.698, 3.323, 15.437], [5.404, 1.478, 11.31], [7.045, 9.27, 10.638], [9.036, 8.365, 6.412], [7.474, 6.791, 11.91], [6.899, 2.22, 7.193], [3.978, 10.084, 17.547], [2.257, 0.732, 8.579], [6.541, 5.716, 11.184], [8.619, 9.618, 10.303], [7.51, 6.721, 7.848], [4.508, 1.939, 7.982], [8.569, 0.456, 6.459], [7.214, 4.291, 11.131], [0.281, 8.26, 11.883], [5.689, 4.797, 7.374], [5.836, 0.32, 12.457], [2.621, 10.382, 6.065], [6.006, 6.187, 8.146], [9.541, 4.578, 6.469], [8.461, 1.982, 6.974], [8.424, 8.08, 15.372], [5.873, 6.087, 9.756], [9.744, 8.482, 10.705], [9.264, 9.726, 7.248], [5.126, 6.967, 13.258], [10.169, 4.67, 16.17], [1.624, 3.633, 7.074], [0.855, 9.702, 15.413], [1.383, 10.362, 14.011], [5.227, 0.574, 5.813], [9.588, 9.824, 17.146], [0.638, 4.596, 6.21], [9.455, 3.309, 10.512], [5.017, 7.252, 7.426], [6.258, 6.876, 14.397], [6.591, 9.338, 12.174], [9.304, 4.631, 8.102], [4.519, 5.859, 5.276], [5.155, 7.275, 5.799], [0.322, 10.137, 7.293], [9.669, 6.008, 15.466], [5.301, 8.384, 12.514], [6.736, 7.377, 5.415], [1.434, 7.036, 15.023], [4.384, 8.617, 5.378], [4.37, 9.854, 7.924], [1.735, 7.624, 11.606], [4.642, 2.591, 12.171], [8.004, 2.887, 11.202], [8.979, 3.137, 5.952], [0.51, 1.244, 14.071], [10.008, 3.449, 8.988], [2.308, 4.569, 12.926], [8.247, 2.389, 12.754], [3.862, 2.81, 22.046], [2.028, 6.999, 19.345], [9.105, 1.399, 21.56], [3.864, 1.438, 23.52], [2.115, 3.928, 21.744], [9.026, 1.8, 17.457], [0.363, 2.813, 22.041], [10.496, 0.21, 19.54], [7.637, 0.252, 16.8], [10.209, 7.101, 12.928], [5.61, 1.399, 21.56], [3.86, 6.698, 23.491], [6.778, 4.202, 16.43], [1.504, 7.441, 17.467], [0.23, 7.995, 19.931], [2.117, 9.184, 21.732], [5.701, 8.126, 18.97], [7.574, 5.117, 18.994], [7.362, 4.258, 23.564], [6.31, 1.615, 17.439], [3.859, 4.256, 23.566], [0.366, 8.068, 22.012], [5.61, 5.406, 23.13], [9.111, 3.925, 21.749], [7.128, 8.931, 17.653], [3.868, 9.494, 23.55], [9.115, 0.143, 23.138], [10.384, 7.988, 16.206], [5.61, 3.926, 21.754], [0.364, 4.258, 23.559], [7.365, 8.064, 22.016], [5.689, 1.684, 19.383], [0.362, 6.698, 23.484], [5.608, 6.653, 21.538], [3.721, 2.118, 19.717], [1.273, 4.064, 18.383], [5.62, 9.182, 21.735], [2.115, 6.658, 21.534], [4.033, 0.853, 16.467], [7.348, 2.675, 19.979], [7.36, 1.44, 23.521], [0.367, 9.495, 23.55], [0.364, 1.439, 23.511], [9.095, 1.814, 19.406], [3.866, 8.065, 22.014], [7.36, 6.698, 23.492], [9.23, 6.094, 19.418], [3.851, 7.837, 19.832], [4.466, 8.596, 17.05], [2.964, 10.45, 13.851], [9.106, 6.654, 21.535], [7.369, 9.495, 23.555], [9.344, 7.366, 17.937], [5.836, 6.469, 17.669], [2.546, 10.092, 18.293], [2.114, 5.406, 23.123], [5.288, 3.817, 18.354], [7.36, 2.812, 22.047], [0.452, 2.755, 19.896], [9.149, 9.172, 19.051], [9.112, 5.406, 23.125], [1.445, 2.109, 17.653], [7.546, 7.92, 19.909], [5.617, 0.144, 23.139], [2.118, 1.401, 21.558], [1.804, 6.403, 13.191], [9.115, 9.183, 21.733], [2.118, 0.144, 23.136], [3.694, 6.754, 13.943], [1.843, 1.077, 19.385], [8.35, 6.763, 13.797], [1.302, 4.628, 16.335], [4.088, 4.058, 13.377], [4.822, 0.472, 14.41], [7.771, 3.142, 14.708], [2.717, 6.12, 16.296], [5.058, 10.229, 18.841], [0.629, 5.453, 19.733], [4.89, 2.932, 16.497], [6.204, 9.976, 15.382], [0.483, 9.632, 12.785], [9.17, 0.504, 13.091], [5.224, 5.632, 12.265], [5.694, 2.384, 14.708], [3.898, 4.347, 15.488], [7.919, 9.273, 13.081], [6.411, 8.078, 16.016], [7.827, 0.233, 19.215], [9.844, 4.578, 17.79], [8.501, 1.014, 15.067], [6.802, 1.923, 10.596], [10.454, 1.222, 16.123], [7.898, 4.832, 13.853]]}, "run_times": ["melt and quench of 2 cells with the learned potential PET-MAD, 64 runs (165 atoms): 1,986 to 4,777 s each on 4 vCPUs (AMD EPYC, Intel Xeon).", "r²SCAN relaxation, 128 runs (165 atoms): 116 to 967 s each on 16 vCPUs (AMD EPYC, Intel Xeon).", "HSE06 single point, 4 runs (165 atoms): 430 to 681 s each on 16 vCPUs (AMD EPYC)."]}